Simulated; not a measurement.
{"formula": "Mg2AgGa9", "space_group": "P4/mmm", "property": "electric field gradients and quadrupole couplings", "method": {"name": "r²SCAN", "program": "dft", "known_error": "In our tests on 74 crystals, 83 quadrupole couplings of various elements lay typically 10% from the measured ones, and within 25% four times in five, though small ones can be far off."}, "notes": ["The gradients are for atoms at rest. Vzz is the tensor's principal value of largest size. A coupling is the size of eQVzz/h, for the isotope's tabulated quadrupole moment Q (Stone, IAEA, INDC(NDS)-0833, 2021). A site's number counts its element's sites in the structure's order."], "caution": "Some of these results are doubtful; see the notes after them.", "structure": {"cell": {"a": 4.118, "c": 12.554}, "sites": [["Mg", "2g", 0, 0, 0.3329], ["Ag", "1a", 0, 0, 0], ["Ga", "1c", 0.5, 0.5, 0], ["Ga", "2e", 0, 0.5, 0.5], ["Ga", "2h", 0.5, 0.5, 0.3343], ["Ga", "4i", 0, 0.5, 0.1634]], "relaxed_in": "r²SCAN", "starting_structure": "a calculated one from the Alexandria database"}, "values": {"sites": {"Mg": {"Vzz_1e21_V_per_m2": 0.01}, "Ag": {"Vzz_1e21_V_per_m2": 0.34, "asymmetry": 0.0}, "Ga1": {"Vzz_1e21_V_per_m2": -0.55, "asymmetry": 0.0, "Vzz_axis": "along c", "isotope": "69Ga", "quadrupole_coupling_size_MHz": 2.27, "highest_NQR_line_MHz": 1.14}, "Ga2": {"Vzz_1e21_V_per_m2": 2.42, "asymmetry": 0.28, "Vzz_axis": "at right angles to c", "isotope": "69Ga", "quadrupole_coupling_size_MHz": 9.99, "highest_NQR_line_MHz": 5.06}, "Ga3": {"Vzz_1e21_V_per_m2": 3.33, "asymmetry": 0.0, "Vzz_axis": "along c", "isotope": "69Ga", "quadrupole_coupling_size_MHz": 13.8, "highest_NQR_line_MHz": 6.88}, "Ga4": {"Vzz_1e21_V_per_m2": 1.27, "asymmetry": 0.59, "Vzz_axis": "at right angles to c", "isotope": "69Ga", "quadrupole_coupling_size_MHz": 5.25, "highest_NQR_line_MHz": 2.77}}}, "ground_state": {"method": "r²SCAN", "program": "dft", "energy_above_hull_meV_per_atom": 99, "magnetic_order": "none"}, "notes_on_the_results": {"notes": ["At Ga4, a coarser mesh of k-points changes the gradient by 8%.", "By Löwdin's projections, Ga2's p orbital along the axis of Vzz holds 0.62 electrons, and the two across it 0.79 each on average; Ga3's p orbital along the axis of Vzz holds 0.60 electrons, and the two across it 0.79 each on average; Ga4's p orbital along the axis of Vzz holds 0.62 electrons, and the two across it 0.73 each on average. These counts move charge from anions to cations, so they compare only between sites with like neighbours, and to about 0.03 electron. In our tests an imbalance of under 0.2 electron followed the gradient poorly.", "At Mg and Ag, a coarser mesh of k-points may change the gradient by up to a quarter, or by 0.04 × 10²¹ V/m² where it is small.", "At Mg the asymmetry comes out as 0.00, and 25Mg's coupling and highest NQR line as 0.039 and 0.012 MHz. Only Vzz is given as a value, and it shows only that the gradient is near zero, since in a metal so small a one may be mostly the k-mesh's noise."]}, "run_times": {"this_property": ["r²SCAN single point with electric field gradients (12 atoms, 864 k-points): 9 s on 16 vCPUs (AMD EPYC).", "r²SCAN single point with electric field gradients (12 atoms, 432 k-points): 20 s on 4 vCPUs (AMD EPYC).", "r²SCAN single point (12 atoms, 432 k-points): 32 s on 4 vCPUs (AMD EPYC).", "Together these used 5.9 vCPU-minutes."]}}